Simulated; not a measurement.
{"defect": "a dangling bond on Si, backed by two Si and one Ge (a model of the Pb1 centre)", "passivant": "H", "place": "1.0 Å into the Si₀.₅Ge₀.₅ from interface 1, strained Si₀.₅Ge₀.₅(001) under SiO₂", "stack": "SiO₂ on strained Si₀.₅Ge₀.₅(001)", "series": ["one dangling bond's passivants (at H109, a dangling bond on Si, backed by two Si and one Ge (a model of the Pb1 centre)) in a stack of SiO₂ on strained Si₀.₅Ge₀.₅(001), by the passivant", "H on the dangling bonds in a stack of SiO₂ on strained Si₀.₅Ge₀.₅(001)", "H, at the dangling bond that H109 leaves in a stack of SiO₂ on Si(001) (model 3), and in stacks of the same bonding, by the channel's share of Ge"], "model": "The clean cell has 208 atoms and is 10.9 × 10.9 Å in the plane. It repeats 18 Å of Si₀.₅Ge₀.₅ and 12 Å of amorphous SiO₂, with no vacuum. In the plane the Si₀.₅Ge₀.₅ has r²SCAN's lattice constant of Si (a = 5.444 Å). The alloy is ordered, but its atoms that bond to the film's anions are all Si, and so are those that bear H. Its band edges are those of a 16-atom cell, which in r²SCAN lay within 0.06 eV (about 10% of the gap) of the mean of six random 64-atom ones. The film is one small, fully bonded network of about 2.2 g/cm³, which stands in for the glass. The channel's atoms with one, two and three bonds to O number 2, 5 and 2 at interface 1, and 2, 5 and 0 at interface 2. The cell has the bonds of a model of SiO₂ on Si(001). That is one of 48 networks that were annealed by switching bonds under a model of springs, with six H atoms on chosen sorts of site. The learned potential PET-MAD relaxed the lowest, and r²SCAN chose among eight for a low energy, a clean gap, a small field in the channel and a usual density. The cell was aged until 47 anneals and pushes with PET-MAD proposed nothing that r²SCAN put 0.01 eV lower. r²SCAN then relaxed its atoms and its period. A real interface has many local structures, and this is only one. The disorder of so small a cell leaves a built-in field of about 0.5 V/nm in the film, in HSE06, which shifts its levels with depth.", "method": "Plane-wave PAW DFT in our DFT code, with waves that fade out about a cutoff of 510 eV and end at 561, the one k-point (¼, ¼, ¼) and 0.01 eV of Gaussian smearing. The meta-GGA r²SCAN and the screened hybrid HSE06 each relaxed all the atoms, at a fixed lattice. The learned potential PET-MAD, which knows no charge, relaxed 11 starts of the bare defect and 13 with the passivant, and proposed their forms. Rough neutral single points, and then the relaxed states' orbitals, suggested which charges could be stable with the Fermi level between about -1.6 and 2.5 eV on HSE06's scale below. No charge past ±4 was tried, nor past ±2 in a cell that differs from the clean one only by an O atom or an added H. r²SCAN relaxed the likeliest forms, and any that were built by rule, with the charge +1, 0 or −1 when bare and 0 with the passivant. In each charge that the passivated one held, it also relaxed any new form among the lowest two that another learned potential found from those forms and 32 or more distortions. HSE06 relaxed the lowest of them, and further starts. Each charge's lowest state was then solved again with a free spin and a search for lower electronic states. A charge counts only if it stays at the defect, and its periodic images are removed by this study's own solution of Komsa and Pasquarello's model for layered dielectrics. The single points are only of the charges that HSE06 holds. So small a cell can't show a shallow level. A layer's band edges are calculated apart, in the same functional on a k-mesh, and lined up by the potential at its inner atoms. They are the bulk material's, and lack a thin layer's confinement, though a monolayer's are those of the lone sheet. A crystal's have r²SCAN's shift from spin–orbit coupling, which nothing else has, and a glass's lie in the tails of its bands. No energy has vibrations or temperature.", "known_errors": "Against 10 measured activation energies of H₂'s reaction with dangling bonds and of the H's loss, with zero-point terms, HSE06 was 0.35 eV off on average (16% of their size). That missed our marks, but beat predicting no change between like cases. The others' mean misses were: HISS 0.36 eV (17%), r²SCAN 0.39 eV (18%). At the Si and Ge of a channel, its barriers counted from H₂ in the gas were on average 0.33 eV too low (21%), and its energies to free an H atom 0.48 eV too high (18%). Some of the measured barriers count from H₂ dissolved in the oxide, which could move that first error by 0.1 eV (6%) either way. Those are all in Si, SiGe, SiC or SiO₂, and no other material's, passivant's or step's energy was checked. r²SCAN's anharmonic X–H stretches were on average 2.6% from 12 measured ones, some of them on free surfaces. That failed our check, as it did no better between like cases than predicting no change. Against 10 measured levels of dangling bonds at Si and SiC under SiO₂, HSE06 was 0.58 eV off on average (28% of the gap). That failed our check, as it did no better between like cases than predicting no change. On Si its +1/0 levels were on average 0.31 eV too low (28%), and its 0/−1 levels 0.13 eV too high (12%). On SiC those of a C adatom over a second-layer C, which may not be the measured centre, were 2.01 eV too high (62%). Against 46 measured levels of main-group defects in bulk crystals, placed in the middle of such stacks' channels, HSE06 gave a value for 43, and was 0.13 eV off on average (7% of the gap). That missed our marks, but beat predicting no change between like cases. Against 24 measured levels of transition metals placed likewise, HSE06 was 0.18 eV off on average (13% of the gap). That passed our check. Against 9 measured levels in insulators, which are less surely assigned, HSE06 gave a value for 7, and was 0.54 eV off on average (8% of the insulator's calculated gap), mostly too low. That missed our marks, but beat predicting no change between like cases. Against 36 measured valence offsets at insulators, HSE06 was 0.73 eV off on average (36% of their size), mostly too low. That missed our marks, but beat predicting no change between like cases. HSE06's isotropic hyperfine couplings were a median of 22% from 9 measured ones. That missed our marks, but beat predicting no change between like cases. This stack's HSE06 barrier for electrons from Si₀.₅Ge₀.₅ into amorphous SiO₂, as a mean over its interfaces, is 0.70 eV (23%) under one laboratory's measurement. A 4×4 k-mesh moved r²SCAN's formation energies of seven defects by up to 0.03 eV (about 1%) in a stack on Si that is 12 Å wide, and a Si vacancy's by 0.18 eV (about 5%) in one of 11 Å. The search for forms had one round unless the method says two, and it can miss a lower one, above all in a glass. After one round, a harder search put some charge over 0.1 eV lower in r²SCAN in 18 of 70 random defects, by 0.55 eV on average (19% of those formation energies) and up to 1.3. After two, a third round did so in 8 of 50 others, by 0.47 eV on average (23% of those formation energies) and up to 1.0. A state with fewer than two unpaired electrons had our DFT code's light search for lower electronic states, and its standard one lowered none of 180 such states. In 139 defects, VASP's r²SCAN levels on the same structures differed by 0.02 eV on average (0.8% of the first layer's HSE06 gap). In 73 cases drawn at random, a wider search from another seed found a passivated form over 0.1 eV lower in r²SCAN for 21, by up to 3.44 eV (74% of its binding energy). In 69 cases, VASP's r²SCAN binding energy on the same structures differed by 0.03 eV on average (0.5%).", "notes": ["The passivated site is the clean stack's own, which was built round this H.", "In each charge the search preferred forms in which the passivant stays as a cap on that atom. One with other bonds can be lower.", "The lone interstitial: In HSE06's charge +1 it brings the new bonds Si55–H209 and Ge61–H209. In HSE06's charge −1 it brings the new bond Si55–H209.", "Bare: At a level outside the gap of Si₀.₅Ge₀.₅, one of the two charges would in time give its carrier to those bands. It stays at the defect here, since this thin cell's gap is wider or its own atoms hold it.", "With the passivant: No other charge was run, as no form had an orbital at the defect that could take one in that range. This cell can't show a shallow level."], "conventions": "Edges, levels and orbitals count from each functional's own valence edge of Si₀.₅Ge₀.₅, where that layer comes nearest to the bare defect, though a lone interstitial inside that layer counts from the edge at its own place. A built-in field makes that edge vary with depth, which moves any energy that changes the charge. A binding energy is what it takes to remove the passivant, and a reaction energy is negative where passivation gives energy off. An energy at an edge or at mid-gap has the Fermi level there in Si₀.₅Ge₀.₅, and each defect in its lowest held charge. Atoms keep their numbers in the clean stack, added ones follow those, and z runs across the layers. Each near atom is at its periodic image nearest the defect, so a bond may cross the cell's edge. An IAO charge is an atom's charge in our DFT code's intrinsic atomic orbitals.", "band_edges_eV": {"HSE06": {"Si₀.₅Ge₀.₅": {"valence": 0.0, "conduction": 0.74}, "amorphous SiO₂": {"valence": -3.99, "conduction": 3.48}}, "HISS": {"Si₀.₅Ge₀.₅": {"valence": 0.0, "conduction": 0.98}, "amorphous SiO₂": {"valence": -4.53, "conduction": 4.01}}, "TASK": {"Si₀.₅Ge₀.₅": {"valence": 0.0, "conduction": 0.72}, "amorphous SiO₂": {"valence": -3.8, "conduction": 4.69}}, "r²SCAN": {"Si₀.₅Ge₀.₅": {"valence": 0.0, "conduction": 0.42}, "amorphous SiO₂": {"valence": -3.37, "conduction": 2.99}}, "G₀W₀ from HSE06, in the bulk crystal, on HSE06's scale, with no like correction to the defect's levels": {"known_error": "G₀W₀'s edges aren't shown to be better than the hybrids'. It has no vertex terms or vibrations, its gap of Si is 1.41 eV, or 26% over the 1.12 measured at room temperature, and a start from r²SCAN made seven crystals' gaps 6 to 15% narrower.", "Si₀.₅Ge₀.₅": {"valence": -0.55, "conduction": 0.43}}}, "binding_energy_eV": {"against a free H atom": {"with both in charge 0": {"HSE06": 3.32, "HISS": 3.39, "r²SCAN": 3.33}, "at the valence edge": {"HSE06": 3.32, "HISS": 3.39, "r²SCAN": 3.33}, "at mid-gap": {"HSE06": 3.32, "HISS": 3.39, "r²SCAN": 3.33}, "at the conduction edge": {"HSE06": 3.09, "HISS": 3.23, "r²SCAN": 3.22}}, "against interstitial H, as found at one place 8.4 Å into the Si₀.₅Ge₀.₅": {"at the valence edge, where HSE06 gives that the charge +1": {"HSE06": 2.38, "r²SCAN": 2.48}, "at mid-gap, where HSE06 gives that the charge −1": {"HSE06": 2.48, "r²SCAN": 2.35}, "at the conduction edge, where HSE06 gives that the charge −1": {"HSE06": 1.89, "r²SCAN": 2.03}}}, "reaction_energy_at_mid-gap_eV": {"exchanging atoms with H₂ molecules": {"HSE06": -1.06, "HISS": -1.13, "r²SCAN": -0.99}}, "effect on the gap of Si₀.₅Ge₀.₅": {"bare, it has a deep level in the gap; with the passivant, it is neutral across the gap": ["HSE06", "HISS", "r²SCAN"]}, "lowest_held_charges_as_the_Fermi_level_rises_through_that_gap": {"bare": {"HSE06": ["0", "−1"], "HISS": ["0", "−1"], "TASK": ["0", "−1"], "r²SCAN": ["0", "−1"]}, "passivated": {"HSE06": ["0"], "HISS": ["0"], "r²SCAN": ["0"]}}, "charge_transition_levels_eV": {"bare": {"+1/0": {"HSE06": -0.35, "HISS": -0.29, "TASK": -0.63}, "0/−1": {"HSE06": 0.51, "HISS": 0.82, "TASK": 0.38, "r²SCAN": 0.31}}, "passivated": "No deep level was found."}, "agreement_of_the_functionals": {"spread_of_the_binding_energy_at_mid-gap": "0.07 eV, or 2% of HSE06's binding energy", "all_give_the_reaction_with_the_elements_one_sign": true, "all_give_one_effect_on_the_gap": true}, "bare_at_mid-gap_in_HSE06": [{"charge": "0", "net_spin_moment_mu_B": 1, "atoms": [{"atom": "Si102", "bonds_angstrom": {"Si94": 2.312, "Si97": 2.328, "Ge91": 2.353}, "bond_angles_degrees": [107.2, 108.8, 113.3], "iao_charge": -0.09, "iao_charge_in_the_clean_stack": 0.01}], "largest_move_of_a_host_atom_angstrom": {"within 5 Å": 0.11, "beyond": 0.06}, "hirshfeld_spins": {"Si102": 0.57}, "hyperfine_couplings_MHz": [{"atom": "Si102", "isotope": "Si-29", "isotropic": -333.9, "principal_values": [-476.5, -263.2, -261.9]}, {"atom": "Si81", "isotope": "Si-29", "isotropic": -32.0, "principal_values": [-42.5, -27.6, -25.9]}, {"atom": "Si97", "isotope": "Si-29", "isotropic": -15.4, "principal_values": [-22.3, -13.2, -10.9]}, {"atom": "Ge86", "isotope": "Ge-73", "isotropic": -9.3, "principal_values": [-13.8, -7.2, -6.8]}], "localised_orbitals": [{"eV": -0.68, "spin": "up", "filling": 1.0, "share_on_the_near_atoms": 0.52, "largest_shares": {"Si102": 0.24, "Si81": 0.05, "Ge91": 0.05, "Ge86": 0.04}}, {"eV": 0.91, "spin": "down", "filling": 0.0, "share_on_the_near_atoms": 0.73, "largest_shares": {"Si102": 0.39}}], "included_correction_for_periodic_images_eV": 0.0}], "passivated_in_HSE06": [{"charge": "0", "net_spin_moment_mu_B": 0, "atoms": [{"atom": "Si102", "bonds_angstrom": {"H109": 1.473, "Si97": 2.324, "Si94": 2.33, "Ge91": 2.363}, "bond_angles_degrees": [101.7, 108.2, 109.9, 111.6, 111.7, 113.2], "iao_charge": 0.01, "iao_charge_in_the_clean_stack": 0.01}, {"atom": "H109", "bonds_angstrom": {"Si102": 1.473}, "iao_charge": -0.06, "iao_charge_in_the_clean_stack": -0.06}], "distances_across_the_defect_angstrom": {"Si102–H109": 1.47}, "largest_move_of_a_host_atom_angstrom": {"within 5 Å": 0.0, "beyond": 0.01}, "included_correction_for_periodic_images_eV": 0.0, "near_atoms_angstrom": {"Si102": [0.22, -0.2, -0.67], "H109": [-0.22, 0.2, 0.67], "Si97": [1.83, -1.81, -0.18], "Si94": [-1.48, -1.16, -1.95], "Ge91": [1.27, 1.57, -1.82], "O152": [-2.31, 0.67, 1.53], "O191": [-0.26, 2.6, 1.58], "O197": [1.36, -2.57, 1.16], "Si125": [-1.83, 2.21, 1.76], "O108": [3.32, -1.16, -0.2], "O171": [-3.04, -1.8, 0.81], "Si101": [-2.54, -2.65, -0.49], "O107": [2.1, -2.94, -1.3], "Si123": [-3.53, -0.41, 1.48], "O177": [1.71, -1.19, 3.29], "Si138": [1.08, -2.56, 2.74], "O173": [-0.51, -2.62, 3.12], "Si81": [2.63, 0.26, -3.25], "Ge86": [-0.25, -2.57, -3.4]}}], "hydrogen's_vibrations_in_r²SCAN": {"charge": "0", "stretches_with_only_that_bond's_atoms_moving_per_cm": [{"bond": "Si102–H109", "length_angstrom": 1.474, "with_H": {"harmonic": 2289, "anharmonic_fundamental": 2229}, "with_D": {"harmonic": 1647, "anharmonic_fundamental": 1616}}], "harmonic_modes_of_its_H_with_all_other_atoms_held_per_cm": [602, 653, 2257], "their_zero_point_energy_eV": {"H": 0.218, "D": 0.154}}, "higher_forms_with_the_passivant": {"charge 0": {"r²SCAN": [{"eV_higher": 1.23, "net_spin_moment_mu_B": 0}]}}, "run_times": ["r²SCAN relaxation in our DFT code, 39 runs (207 to 209 atoms): 57 to 753 s each on 16 vCPUs (AMD EPYC, AMD EPYC 9755, Intel Xeon).", "search of the defect's forms with the learned potential PET-MAD, 4 runs (207 to 209 atoms): 186 to 249 s each on 16 vCPUs (AMD EPYC, Intel Xeon).", "r²SCAN single point with a search for lower states in our DFT code, 11 runs (207 to 209 atoms): 113 to 389 s each on 16 vCPUs (AMD EPYC, AMD EPYC 9755, AMD EPYC 9R45, Intel Xeon).", "r²SCAN rough single points on the proposed forms in our DFT code, 9 runs (207 to 209 atoms): 30 to 283 s each on 16 vCPUs (AMD EPYC, AMD EPYC 9R45, Intel Xeon, Intel Xeon 6975P-C).", "HSE06 relaxation in our DFT code, 6 runs (208 to 209 atoms): 292 to 1,694 s each on 16 vCPUs (AMD EPYC, AMD EPYC 9755, Intel Xeon).", "HSE06 single point with a search for lower states in our DFT code, 4 runs (207 to 208 atoms): 31 to 36 s each on one H200.", "HSE06 relaxation in our DFT code, 3 runs (207 atoms): 16 to 21 s each on one H200.", "HISS single point with a search for lower states in our DFT code, 3 runs (207 atoms): 48 to 68 s each on one H200.", "HISS single point with a search for lower states in our DFT code (208 atoms): 64 s on one H100.", "TASK single point with a search for lower states in our DFT code, 4 runs (207 to 208 atoms): 99 to 249 s each on 16 vCPUs (AMD EPYC).", "relaxations with a learned potential, and not DFT, 7 runs (208 to 209 atoms): 5 to 10 s each on one shared H100.", "HSE06 single point with a search for lower states in our DFT code, 4 runs (208 to 209 atoms): 529 to 1,586 s each on 32 vCPUs (AMD EPYC, Intel Xeon).", "HISS single point with a search for lower states in our DFT code (208 atoms): 1,070 s on 32 vCPUs (Intel Xeon).", "r²SCAN displacements of hydrogen in our DFT code (208 atoms): 666 s on 16 vCPUs (AMD EPYC 9755).", "r²SCAN relaxation in our DFT code, 2 runs (209 atoms): 12 to 13 s each on one H100.", "r²SCAN single point with a search for lower states in our DFT code (209 atoms): 14 s on one H100.", "HSE06 relaxation in our DFT code (209 atoms): 15 s on one H100."]}